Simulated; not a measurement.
{"formula": "LuVO4", "space_group": "I4_1/amd", "property": "the optical frequencies, with the atoms that move in each", "method": {"name": "lattice dynamics at Γ, starting from the crystal as relaxed in BEEF-vdW", "program": "VASP 6.6.1", "run_in": "BEEF-vdW", "as_run": ["VASP calculated the vibrations at Γ from displacements in BEEF-vdW, for the relaxed crystal."], "in_general": "The harmonic frequencies at the zone centre of the primitive cell are calculated in the ground state's own method and magnetic order, for a metal or an insulator. They leave out the longitudinal shift, anharmonicity and the rest of the zone, so they can't show that a crystal is stable. Against 15 or more crystals' measurements, r²SCAN's and HSE06's highest frequency was typically 2 or 3% off, more if soft. Our DFT code gives the force constants, or VASP the forces on displaced atoms, from which our own scripts take them. The scripts impose the crystal's symmetry and the acoustic sum rule, and find the modes."}, "notes": ["VASP calculated the vibrations at Γ from displacements in BEEF-vdW, for the relaxed crystal."], "structure": {"origin_choice": 2, "cell": {"a": 7.121, "c": 6.298}, "sites": [["Lu", "4a", 0, 0.75, 0.125], ["V", "4b", 0, 0.25, 0.375], ["O", "16h", 0, 0.0638, 0.2007]], "relaxed_in": "BEEF-vdW", "starting_structure": "a measured one from the Crystallography Open Database"}, "values": {"lowest_optical_vibration_at_Γ_in_cm⁻¹": 97, "highest_vibration_at_Γ_without_the_longitudinal_shift_in_cm⁻¹": 871}, "notes_on_the_results": {"notes": ["Optical vibrations at Γ in cm⁻¹, each with the element that has the largest share of its kinetic energy: 97 (×2, 87% Lu), 102 (98% Lu), 104 (100% O), 154 (×2, 84% O), 165 (50% O), 166 (×2, 36% Lu), 186 (100% O), 222 (×2, 96% O), 225 (×2, 53% O), 250 (52% O), 261 (100% O), 306 (×2, 83% O), 351 (100% O), 359 (100% O), 383 (×2, 87% O), 427 (66% O), 434 (100% O), 470 (79% O), 754 (×2, 67% O), 783 (62% O), 795 (69% O), 810 (×2, 71% O), 855 (100% O), 871 (100% O). In a polar crystal these are the transverse frequencies.", "Each element's frequency in cm⁻¹, if one of its atoms moved in every primitive cell, all in step, with the other atoms held, as a root mean square over sites and directions: Lu 118, V 492 and O 479. The root mean square of all the frequencies at Γ, with the three acoustic ones as zero, is 442 cm⁻¹."]}, "run_times": {"this_calculation": ["VASP, BEEF-vdW forces in one displaced cell for Γ phonons, 8 runs (12 atoms, 5×5×5 k-mesh): 2.4 to 4.8 min each on 16 vCPUs (AMD EPYC), summing to 29 min."]}}